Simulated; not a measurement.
{"series": "H replaced by X (0.8 per nm², or 1/6 for each (1×1) cell of the unreconstructed face), on Si(110), with one H on each top Si atom", "what_changes": "the halogen X", "about": "These values are gathered from the members' own records, and the series may have further members that aren't given here. A pair of members is compared in the methods that have both. The methods disagree on it if two put it in opposite orders, each by more than any stated margin, and it's otherwise too close to tell if one is within that margin. Signs are counted likewise. A percentage is null where the mean size is within the margin. Agreement between methods doesn't show that they're right.", "quantities": [{"quantity": "the mean energy of H(surface) + HX(g) → X(surface) + H₂(g), in eV", "methods_and_checks": ["r²SCAN+rVV10, on the lowest structures that a search on learned potentials and DFT's relaxations found. A mean or a change counts from the starting surface. RPBE, rev-vdW-DF2 and HSE06 are single points on the r²SCAN+rVV10 structures and lattice, and of those only rev-vdW-DF2 has dispersion. The cell keeps the untreated lattice, so a modified layer can be strained. Energies have no zero-point, thermal or spin–orbit terms, and none is a barrier. Against measurements, r²SCAN+rVV10 overbound atoms on metals by a mean 12% of their bonds (28% for halogens), where RPBE erred by 5%, and its shifts of levels were off by 38%. Both missed our marks. No binding energy was checked on a semiconductor."], "members": [{"member": "F", "note": "The added atoms lie on the surface, and break none of its back bonds.", "r²SCAN+rVV10": -1.03, "RPBE": -0.84, "rev-vdW-DF2": -0.99, "HSE06": -0.82}, {"member": "Cl", "note": "The added atoms lie on the surface, and break none of its back bonds.", "r²SCAN+rVV10": -0.84, "RPBE": -0.56, "rev-vdW-DF2": -0.84, "HSE06": -0.61}, {"member": "Br", "note": "The added atoms lie on the surface, and break none of its back bonds.", "r²SCAN+rVV10": -0.89, "RPBE": -0.57, "rev-vdW-DF2": -0.89, "HSE06": -0.65}, {"member": "I", "note": "The added atoms lie on the surface, and break none of its back bonds.", "r²SCAN+rVV10": -0.89, "RPBE": -0.51, "rev-vdW-DF2": -0.88, "HSE06": -0.63}], "agreement": {"margin": 0.03, "all methods": {"on_each_member's_sign": {"agree": 4, "disagree": 0}, "on_each_pair's_order": {"agree": 3, "disagree": 1, "too_close_to_tell": 2}}, "RPBE against r²SCAN+rVV10": {"on_each_member's_sign": {"agree": 4, "disagree": 0}, "on_each_pair's_order": {"agree": 3, "disagree": 1, "too_close_to_tell": 2}, "mean_difference": 0.292, "mean_absolute_difference_as_percent_of_the_mean_size": 32.1, "mean_absolute_difference_in_changes_between_members_as_percent_of_their_mean_size": 107.0}, "rev-vdW-DF2 against r²SCAN+rVV10": {"on_each_member's_sign": {"agree": 4, "disagree": 0}, "on_each_pair's_order": {"agree": 5, "disagree": 0, "too_close_to_tell": 1}, "mean_difference": 0.0125, "mean_absolute_difference_as_percent_of_the_mean_size": 1.4, "mean_absolute_difference_in_changes_between_members_as_percent_of_their_mean_size": 22.8}, "HSE06 against r²SCAN+rVV10": {"on_each_member's_sign": {"agree": 4, "disagree": 0}, "on_each_pair's_order": {"agree": 4, "disagree": 0, "too_close_to_tell": 2}, "mean_difference": 0.235, "mean_absolute_difference_as_percent_of_the_mean_size": 25.8, "mean_absolute_difference_in_changes_between_members_as_percent_of_their_mean_size": 28.1}}}, {"quantity": "the rise of the vacuum level over the slab's inside, in eV", "methods_and_checks": ["r²SCAN+rVV10, on the lowest structures that a search on learned potentials and DFT's relaxations found. A mean or a change counts from the starting surface. RPBE, rev-vdW-DF2 and HSE06 are single points on the r²SCAN+rVV10 structures and lattice, and of those only rev-vdW-DF2 has dispersion. The cell keeps the untreated lattice, so a modified layer can be strained. Energies have no zero-point, thermal or spin–orbit terms, and none is a barrier. Against measurements, r²SCAN+rVV10 overbound atoms on metals by a mean 12% of their bonds (28% for halogens), where RPBE erred by 5%, and its shifts of levels were off by 38%. Both missed our marks. No binding energy was checked on a semiconductor."], "members": [{"member": "F", "r²SCAN+rVV10": 0.14, "RPBE": 0.14, "rev-vdW-DF2": 0.14, "HSE06": 0.15}, {"member": "Cl", "r²SCAN+rVV10": 0.17, "RPBE": 0.16, "rev-vdW-DF2": 0.17, "HSE06": 0.18}, {"member": "Br", "r²SCAN+rVV10": 0.17, "RPBE": 0.16, "rev-vdW-DF2": 0.17, "HSE06": 0.18}, {"member": "I", "r²SCAN+rVV10": 0.17, "RPBE": 0.15, "rev-vdW-DF2": 0.16, "HSE06": 0.18}], "agreement": {"margin": 0.03, "all methods": {"on_each_member's_sign": {"agree": 4, "disagree": 0}, "on_each_pair's_order": {"agree": 0, "disagree": 0, "too_close_to_tell": 6}}, "RPBE against r²SCAN+rVV10": {"on_each_member's_sign": {"agree": 4, "disagree": 0}, "on_each_pair's_order": {"agree": 0, "disagree": 0, "too_close_to_tell": 6}, "mean_difference": -0.01, "mean_absolute_difference_as_percent_of_the_mean_size": 6.2, "mean_absolute_difference_in_changes_between_members_as_percent_of_their_mean_size": null}, "rev-vdW-DF2 against r²SCAN+rVV10": {"on_each_member's_sign": {"agree": 4, "disagree": 0}, "on_each_pair's_order": {"agree": 0, "disagree": 0, "too_close_to_tell": 6}, "mean_difference": -0.0025, "mean_absolute_difference_as_percent_of_the_mean_size": 1.5, "mean_absolute_difference_in_changes_between_members_as_percent_of_their_mean_size": null}, "HSE06 against r²SCAN+rVV10": {"on_each_member's_sign": {"agree": 4, "disagree": 0}, "on_each_pair's_order": {"agree": 0, "disagree": 0, "too_close_to_tell": 6}, "mean_difference": 0.01, "mean_absolute_difference_as_percent_of_the_mean_size": 6.2, "mean_absolute_difference_in_changes_between_members_as_percent_of_their_mean_size": null}}}, {"quantity": "the energy to take off SiX(g), in eV", "methods_and_checks": ["r²SCAN+rVV10. Each value is one local removal from the lowest structure that a search found, with ligands from within 5 Å. What stays behind was only relaxed, so a value is an upper bound, and can jump by several eV between members with the atom that was within reach and how well its hole heals. All the methods share those structures, so their agreement doesn't make such a jump a trend in etching. None has been checked against a measurement. RPBE, rev-vdW-DF2 and HSE06 are single points on the r²SCAN+rVV10 structures and lattice, and of those only rev-vdW-DF2 has dispersion. The cell keeps the untreated lattice, so a modified layer can be strained. Energies have no zero-point, thermal or spin–orbit terms, and none is a barrier."], "members": [{"member": "F", "note": "Bonds cut: 3 Si–Si. It had 1 of its 1 ligand already.", "r²SCAN+rVV10": 5.61, "RPBE": 4.68, "rev-vdW-DF2": 5.21, "HSE06": 5.35}, {"member": "Cl", "note": "Bonds cut: 3 Si–Si. It had 1 of its 1 ligand already. Its own record lists a doubt.", "r²SCAN+rVV10": 5.72, "RPBE": 4.53, "rev-vdW-DF2": 5.22, "HSE06": 5.48}, {"member": "Br", "note": "Bonds cut: 3 Si–Si. It had 1 of its 1 ligand already. Its own record lists a doubt.", "r²SCAN+rVV10": 5.72, "RPBE": 4.48, "rev-vdW-DF2": 5.23, "HSE06": 5.46}, {"member": "I", "note": "Bonds cut: 3 Si–Si. It had 1 of its 1 ligand already. Its own record lists a doubt.", "r²SCAN+rVV10": 5.72, "RPBE": 4.42, "rev-vdW-DF2": 5.23, "HSE06": 5.44}], "agreement": {"margin": 0.03, "all methods": {"on_each_member's_sign": {"agree": 4, "disagree": 0}, "on_each_pair's_order": {"agree": 0, "disagree": 3, "too_close_to_tell": 3}}, "RPBE against r²SCAN+rVV10": {"on_each_member's_sign": {"agree": 4, "disagree": 0}, "on_each_pair's_order": {"agree": 0, "disagree": 3, "too_close_to_tell": 3}, "mean_difference": -1.16, "mean_absolute_difference_as_percent_of_the_mean_size": 20.5, "mean_absolute_difference_in_changes_between_members_as_percent_of_their_mean_size": 351.5}, "rev-vdW-DF2 against r²SCAN+rVV10": {"on_each_member's_sign": {"agree": 4, "disagree": 0}, "on_each_pair's_order": {"agree": 0, "disagree": 0, "too_close_to_tell": 6}, "mean_difference": -0.47, "mean_absolute_difference_as_percent_of_the_mean_size": 8.3, "mean_absolute_difference_in_changes_between_members_as_percent_of_their_mean_size": 90.9}, "HSE06 against r²SCAN+rVV10": {"on_each_member's_sign": {"agree": 4, "disagree": 0}, "on_each_pair's_order": {"agree": 3, "disagree": 0, "too_close_to_tell": 3}, "mean_difference": -0.26, "mean_absolute_difference_as_percent_of_the_mean_size": 4.6, "mean_absolute_difference_in_changes_between_members_as_percent_of_their_mean_size": 36.4}}}]}